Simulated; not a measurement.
{"formula": "Ga2TiO5", "space_group": "P2_1", "property": "refractive index and optical absorption", "method": {"name": "r²SCAN by independent particles, moved to HSE06's gap, without excitons, local fields, phonons or spin–orbit coupling", "program": "dft", "known_error": "In our tests on 54 crystals with direct gaps over 1.2 eV, it missed the refractive index measured below the gap by 3% on average, while Abbe numbers were about a quarter too high, and absorption near the edge was often only half the measured."}, "notes": ["The onsets share the error of HSE06's gap. In our tests on 35 oxides of early transition metals to which it gave over 4 eV, HSE06's gap was always wider than the measured one, mostly an edge of absorption, by 1.0 eV on average.", "The remaining notes are on the crystal's structure and ground state.", "In a wide-gap oxide of Ti, V, Nb, Ta, Mo or W, the gap in r²SCAN is typically 0 to 15% below the measured edge of absorption, by our tests."], "structure": {"cell": {"a": 5.217, "b": 9.892, "c": 7.319, "beta": 110.52}, "sites": [["Ga", "2a", 0.1212, 0, 0.4047], ["Ga", "2a", 0.223, 0.3113, 0.9298], ["Ga", "2a", 0.223, 0.6852, 0.9313], ["Ga", "2a", 0.2285, 0.6831, 0.4321], ["Ti", "2a", 0.1407, 0.9992, 0.9091], ["Ti", "2a", 0.2408, 0.3109, 0.4349], ["O", "2a", 0.0151, 0.4988, 0.3729], ["O", "2a", 0.0124, 0.5014, 0.8841], ["O", "2a", 0.1115, 0.683, 0.1555], ["O", "2a", 0.1316, 0.3336, 0.6558], ["O", "2a", 0.1237, 0.3224, 0.1577], ["O", "2a", 0.1131, 0.6744, 0.6511], ["O", "2a", 0.3988, 0.1346, 0.4788], ["O", "2a", 0.4067, 0.1308, 0.9737], ["O", "2a", 0.4027, 0.8662, 0.972], ["O", "2a", 0.4024, 0.865, 0.4802]], "relaxed_in": "r²SCAN", "starting_structure": "a calculated one from the Materials Project"}, "values": {"refractive_index_at_long_wavelengths": 2.0, "electronic_permittivity": 3.99, "refractive_index_at_589_nm": 2.04, "refractive_index_at_589_nm_by_polarisation": {"along c": 2.03, "along b": 2.03, "perpendicular to the bc plane": 2.06}, "birefringence_at_long_wavelengths": 0.034, "birefringence_at_589_nm": 0.037, "abbe_number": 32, "onset_of_direct_absorption_at_1_per_μm_eV": 5.05, "onset_above_band_gap_eV": 0.21, "onset_of_direct_absorption_at_10_per_μm_eV": 5.32, "direct_absorption_at_589_nm_per_μm": 0, "efficiency_of_an_ideal_solar_cell_0.5_μm_thick_by_direct_absorption_percent": 0.0}, "ground_state": {"method": "r²SCAN", "program": "dft", "energy_above_hull_meV_per_atom": 40, "magnetic_order": "none"}, "notes_on_the_results": {"notes": ["Every transition is moved up by 1.25 eV, which makes the least direct gap 4.84 eV, as in HSE06. That is also its band gap.", "The transition across r²SCAN's least direct gap, at Γ, is weak: its Kane energy 2|p|²/m is 0.11 eV, as a mean over polarisations. The first transition at that point whose mean Kane energy is 1 eV or more lies 1.34 eV higher.", "Some polarisation reaches 1 per μm at 4.98 eV, and at 5.18 eV all of them do, a spread of 0.20 eV. The first polarisation lies perpendicular to the bc plane and the last at 6° from c, 84° apart.", "Up to 12 eV, the mean ε₂, smoothed, has peaks of 4.5 at 6.4 eV and 6.2 at 8.2 eV."]}, "run_times": {"this_property": ["HSE06 single point with band energies (32 atoms, 18 k-points, bands at 8 k-points): 74 s on 16 vCPUs (AMD EPYC).", "r²SCAN single point with independent-particle optics, 2 runs (32 atoms, 48 k-points): 28 s (1 k-point for the optics, 71 empty bands) and 10 min (103 empty bands) on 16 vCPUs (AMD EPYC).", "Together these used 3.2 vCPU-hours."]}}